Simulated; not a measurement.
{"formula": "K3Sn(HF2)F6", "space_group": "C2/c", "property": "infrared spectrum", "method": {"name": "r²SCAN, from the harmonic vibrations at Γ and the Born charges", "program": "dft", "known_error": "In our tests of r²SCAN on 200 measured infrared and Raman lines of 41 crystals, half of the frequencies were within 1.6% and nine in ten within 7%, soft ones worst, but no intensity was compared with a measurement."}, "notes": ["By symmetry, the optical modes are 16Ag + 20Bg, seen in Raman spectra alone; and 18Au + 21Bu, seen in infrared spectra alone.", "Only a few kinds of bond are examined in naming a mode's motion, so it may also stretch others.", "The lines are at their harmonic, transverse frequencies, and a negative one is imaginary. Stability away from Γ wasn't calculated. Intensities are areas, averaged over directions and for a mole of the formula as it's written. A relative one has the largest as 100, and is null where symmetry forbids the line. Brackets give the direction of the field that is absorbed. Only the main shares of the kinetic energy are given.", "The values leave out spin–orbit coupling.", "The remaining notes are on the crystal's structure and ground state.", "The gap of a halide in r²SCAN is typically 25 to 35% too narrow, by our tests."], "caution": "Some of these results are doubtful; see the notes after them.", "values": {"infrared_active_lines": 39, "strongest_line_cm-1": 1551, "its_intensity_km_per_mol": 3702, "total_intensity_km_per_mol": 5896, "highest_polar_longitudinal_frequency_cm-1": 1698, "lines": [{"frequency_cm-1": -24, "symmetry": "Bg", "relative_intensity": null, "raman_active": true, "kinetic_energy": "F 58%, K 37%"}, {"frequency_cm-1": -14, "symmetry": "Bu (⊥ b)", "relative_intensity": 0, "raman_active": false, "kinetic_energy": "F 66%, K 33%"}, {"frequency_cm-1": 45, "symmetry": "Ag", "relative_intensity": null, "raman_active": true, "kinetic_energy": "F 54%, Sn 25%, K 21%"}, {"frequency_cm-1": 56, "symmetry": "Bg", "relative_intensity": null, "raman_active": true, "kinetic_energy": "Sn 39%, F 38%, K 24%"}, {"frequency_cm-1": 64, "symmetry": "Bg", "relative_intensity": null, "raman_active": true, "kinetic_energy": "F 48%, Sn 47%"}, {"frequency_cm-1": 66, "symmetry": "Bu (⊥ b)", "relative_intensity": 0, "raman_active": false, "kinetic_energy": "F 80%, K 16%"}, {"frequency_cm-1": 70, "symmetry": "Au (∥ b)", "relative_intensity": 0, "raman_active": false, "kinetic_energy": "F 70%, K 28%"}, {"frequency_cm-1": 72, "symmetry": "Bu (⊥ b)", "relative_intensity": 0, "raman_active": false, "kinetic_energy": "F 66%, K 24%"}, {"frequency_cm-1": 74, "symmetry": "Ag", "relative_intensity": null, "raman_active": true, "kinetic_energy": "F 45%, K 32%, Sn 23%"}, {"frequency_cm-1": 75, "symmetry": "Bg", "relative_intensity": null, "raman_active": true, "kinetic_energy": "F 89%"}, {"frequency_cm-1": 78, "symmetry": "Ag", "relative_intensity": null, "raman_active": true, "kinetic_energy": "K 49%, F 45%"}, {"frequency_cm-1": 90, "symmetry": "Bu (⊥ b)", "relative_intensity": 1, "raman_active": false, "kinetic_energy": "F 65%, K 28%"}, {"frequency_cm-1": 92, "symmetry": "Bg", "relative_intensity": null, "raman_active": true, "kinetic_energy": "K 76%, F 18%"}, {"frequency_cm-1": 95, "symmetry": "Au (∥ b)", "relative_intensity": 0, "raman_active": false, "kinetic_energy": "F 93%"}, {"frequency_cm-1": 98, "symmetry": "Au (∥ b)", "relative_intensity": 1, "raman_active": false, "kinetic_energy": "K 45%, F 37%, Sn 18%"}, {"frequency_cm-1": 103, "symmetry": "Bu (⊥ b)", "relative_intensity": 0, "raman_active": false, "kinetic_energy": "K 76%, F 22%"}, {"frequency_cm-1": 106, "symmetry": "Bg", "relative_intensity": null, "raman_active": true, "kinetic_energy": "F 54%, K 43%"}, {"frequency_cm-1": 106, "symmetry": "Au (∥ b)", "relative_intensity": 0, "raman_active": false, "kinetic_energy": "K 75%, F 24%"}, {"frequency_cm-1": 107, "symmetry": "Ag", "relative_intensity": null, "raman_active": true, "kinetic_energy": "F 69%, K 31%"}, {"frequency_cm-1": 107, "symmetry": "Bg", "relative_intensity": null, "raman_active": true, "kinetic_energy": "K 58%, F 41%"}, {"frequency_cm-1": 110, "symmetry": "Bu (⊥ b)", "relative_intensity": 0, "raman_active": false, "kinetic_energy": "F 51%, K 46%"}, {"frequency_cm-1": 118, "symmetry": "Ag", "relative_intensity": null, "raman_active": true, "kinetic_energy": "K 73%, F 26%"}, {"frequency_cm-1": 130, "symmetry": "Bg", "relative_intensity": null, "raman_active": true, "kinetic_energy": "K 78%, F 21%"}, {"frequency_cm-1": 133, "symmetry": "Au (∥ b)", "relative_intensity": 0, "raman_active": false, "kinetic_energy": "K 67%, F 32%"}, {"frequency_cm-1": 139, "symmetry": "Au (∥ b)", "relative_intensity": 1, "raman_active": false, "kinetic_energy": "K 74%, F 25%"}, {"frequency_cm-1": 139, "symmetry": "Bu (⊥ b)", "relative_intensity": 0, "raman_active": false, "kinetic_energy": "K 50%, F 48%"}, {"frequency_cm-1": 144, "symmetry": "Bg", "relative_intensity": null, "raman_active": true, "kinetic_energy": "K 49%, F 46%"}, {"frequency_cm-1": 144, "symmetry": "Bu (⊥ b)", "relative_intensity": 2, "raman_active": false, "kinetic_energy": "F 45%, K 43%"}, {"frequency_cm-1": 147, "symmetry": "Ag", "relative_intensity": null, "raman_active": true, "kinetic_energy": "F 52%, K 48%"}, {"frequency_cm-1": 148, "symmetry": "Bg", "relative_intensity": null, "raman_active": true, "kinetic_energy": "F 58%, K 41%"}, {"frequency_cm-1": 156, "symmetry": "Bu (⊥ b)", "relative_intensity": 0, "raman_active": false, "kinetic_energy": "F 55%, K 43%"}, {"frequency_cm-1": 165, "symmetry": "Au (∥ b)", "relative_intensity": 0, "raman_active": false, "kinetic_energy": "F 91%"}, {"frequency_cm-1": 165, "symmetry": "Bg", "relative_intensity": null, "raman_active": true, "kinetic_energy": "F 72%, K 27%"}, {"frequency_cm-1": 170, "symmetry": "Bu (⊥ b)", "relative_intensity": 4, "raman_active": false, "kinetic_energy": "F 62%, K 34%"}, {"frequency_cm-1": 171, "symmetry": "Ag", "relative_intensity": null, "raman_active": true, "kinetic_energy": "F 57%, K 41%"}, {"frequency_cm-1": 177, "symmetry": "Bu (⊥ b)", "relative_intensity": 0, "raman_active": false, "kinetic_energy": "F 90%"}, {"frequency_cm-1": 184, "symmetry": "Au (∥ b)", "relative_intensity": 1, "raman_active": false, "kinetic_energy": "F 71%, K 28%", "motion": "shifts HF₂ groups"}, {"frequency_cm-1": 185, "symmetry": "Ag", "relative_intensity": null, "raman_active": true, "kinetic_energy": "K 61%, F 39%"}, {"frequency_cm-1": 190, "symmetry": "Bg", "relative_intensity": null, "raman_active": true, "kinetic_energy": "F 85%"}, {"frequency_cm-1": 195, "symmetry": "Ag", "relative_intensity": null, "raman_active": true, "kinetic_energy": "F 63%, K 37%", "motion": "turns HF₂ groups"}, {"frequency_cm-1": 196, "symmetry": "Bu (⊥ b)", "relative_intensity": 2, "raman_active": false, "kinetic_energy": "F 70%, K 29%", "motion": "shifts HF₂ groups"}, {"frequency_cm-1": 209, "symmetry": "Bg", "relative_intensity": null, "raman_active": true, "kinetic_energy": "F 76%, K 24%", "motion": "turns HF₂ groups"}, {"frequency_cm-1": 212, "symmetry": "Au (∥ b)", "relative_intensity": 0, "raman_active": false, "kinetic_energy": "F 60%, K 38%", "motion": "shifts HF₂ groups"}, {"frequency_cm-1": 231, "symmetry": "Bu (⊥ b)", "relative_intensity": 0, "raman_active": false, "kinetic_energy": "F 89%"}, {"frequency_cm-1": 239, "symmetry": "Bg", "relative_intensity": null, "raman_active": true, "kinetic_energy": "F 95%"}, {"frequency_cm-1": 239, "symmetry": "Bu (⊥ b)", "relative_intensity": 1, "raman_active": false, "kinetic_energy": "F 80%, Sn 19%"}, {"frequency_cm-1": 239, "symmetry": "Au (∥ b)", "relative_intensity": 0, "raman_active": false, "kinetic_energy": "F 98%"}, {"frequency_cm-1": 243, "symmetry": "Bg", "relative_intensity": null, "raman_active": true, "kinetic_energy": "F 95%"}, {"frequency_cm-1": 248, "symmetry": "Ag", "relative_intensity": null, "raman_active": true, "kinetic_energy": "F 99%"}, {"frequency_cm-1": 252, "symmetry": "Au (∥ b)", "relative_intensity": 2, "raman_active": false, "kinetic_energy": "F 73%, Sn 24%"}, {"frequency_cm-1": 252, "symmetry": "Bu (⊥ b)", "relative_intensity": 2, "raman_active": false, "kinetic_energy": "F 82%, Sn 15%"}, {"frequency_cm-1": 260, "symmetry": "Bu (⊥ b)", "relative_intensity": 2, "raman_active": false, "kinetic_energy": "F 85%"}, {"frequency_cm-1": 260, "symmetry": "Bg", "relative_intensity": null, "raman_active": true, "kinetic_energy": "F 69%, Sn 23%"}, {"frequency_cm-1": 261, "symmetry": "Ag", "relative_intensity": null, "raman_active": true, "kinetic_energy": "F 74%, Sn 21%"}, {"frequency_cm-1": 285, "symmetry": "Bg", "relative_intensity": null, "raman_active": true, "kinetic_energy": "F 80%"}, {"frequency_cm-1": 468, "symmetry": "Ag", "relative_intensity": null, "raman_active": true, "kinetic_energy": "F 100%", "motion": "stretches Sn–F"}, {"frequency_cm-1": 477, "symmetry": "Ag", "relative_intensity": null, "raman_active": true, "kinetic_energy": "F 100%", "motion": "stretches Sn–F"}, {"frequency_cm-1": 477, "symmetry": "Au (∥ b)", "relative_intensity": 0, "raman_active": false, "kinetic_energy": "F 100%", "motion": "stretches Sn–F"}, {"frequency_cm-1": 486, "symmetry": "Au (∥ b)", "relative_intensity": 0, "raman_active": false, "kinetic_energy": "F 100%", "motion": "stretches Sn–F"}, {"frequency_cm-1": 526, "symmetry": "Bu (⊥ b)", "relative_intensity": 8, "raman_active": false, "kinetic_energy": "F 79%, Sn 21%", "motion": "stretches Sn–F"}, {"frequency_cm-1": 528, "symmetry": "Bg", "relative_intensity": null, "raman_active": true, "kinetic_energy": "F 79%, Sn 21%", "motion": "stretches Sn–F"}, {"frequency_cm-1": 546, "symmetry": "Bu (⊥ b)", "relative_intensity": 8, "raman_active": false, "kinetic_energy": "F 80%, Sn 20%", "motion": "stretches Sn–F"}, {"frequency_cm-1": 553, "symmetry": "Au (∥ b)", "relative_intensity": 7, "raman_active": false, "kinetic_energy": "F 79%, Sn 21%", "motion": "stretches Sn–F"}, {"frequency_cm-1": 556, "symmetry": "Bg", "relative_intensity": null, "raman_active": true, "kinetic_energy": "F 78%, Sn 22%", "motion": "stretches Sn–F"}, {"frequency_cm-1": 558, "symmetry": "Ag", "relative_intensity": null, "raman_active": true, "kinetic_energy": "F 79%, Sn 21%", "motion": "stretches Sn–F"}, {"frequency_cm-1": 566, "symmetry": "Ag", "relative_intensity": null, "raman_active": true, "kinetic_energy": "F 99%", "motion": "stretches Sn–F"}, {"frequency_cm-1": 567, "symmetry": "Au (∥ b)", "relative_intensity": 0, "raman_active": false, "kinetic_energy": "F 100%", "motion": "stretches Sn–F"}, {"frequency_cm-1": 655, "symmetry": "Bg", "relative_intensity": null, "raman_active": true, "kinetic_energy": "F 100%", "motion": "stretches H–F symmetrically"}, {"frequency_cm-1": 658, "symmetry": "Ag", "relative_intensity": null, "raman_active": true, "kinetic_energy": "F 100%", "motion": "stretches H–F symmetrically"}, {"frequency_cm-1": 1163, "symmetry": "Bu (⊥ b)", "relative_intensity": 2, "raman_active": false, "kinetic_energy": "H 97%", "motion": "bends HF₂ groups"}, {"frequency_cm-1": 1194, "symmetry": "Au (∥ b)", "relative_intensity": 2, "raman_active": false, "kinetic_energy": "H 97%", "motion": "bends HF₂ groups"}, {"frequency_cm-1": 1343, "symmetry": "Au (∥ b)", "relative_intensity": 0, "raman_active": false, "kinetic_energy": "H 98%", "motion": "bends HF₂ groups"}, {"frequency_cm-1": 1343, "symmetry": "Bu (⊥ b)", "relative_intensity": 2, "raman_active": false, "kinetic_energy": "H 98%", "motion": "bends HF₂ groups"}, {"frequency_cm-1": 1415, "symmetry": "Au (∥ b)", "relative_intensity": 5, "raman_active": false, "kinetic_energy": "H 98%", "motion": "stretches H–F antisymmetrically"}, {"frequency_cm-1": 1551, "symmetry": "Bu (⊥ b)", "relative_intensity": 100, "raman_active": false, "kinetic_energy": "H 97%", "motion": "stretches H–F antisymmetrically"}]}, "structure": {"cell": {"a": 8.911, "b": 13.764, "c": 6.835, "beta": 86.55}, "sites": [["K", "4e", 0, 0.1502, 0.25], ["K", "8f", 0.2196, 0.3988, 0.2865], ["Sn", "4e", 0, 0.6798, 0.25], ["H", "4a", 0, 0, 0], ["F", "4e", 0, 0.5369, 0.25], ["F", "4e", 0, 0.8231, 0.25], ["F", "8f", 0.0365, 0.3179, 0.0335], ["F", "8f", 0.1249, 0.0149, 0.0046], ["F", "8f", 0.2181, 0.3168, 0.6794]], "relaxed_in": "r²SCAN", "starting_structure": "a measured one from the Crystallography Open Database"}, "ground_state": {"method": "r²SCAN", "program": "dft", "energy_above_hull_meV_per_atom": 0, "magnetic_order": "none"}, "notes_on_the_results": {"notes": ["The Born charges, as means over directions and each element's atoms, are 1.18 for K, 3.48 for Sn, 0.89 for H and −0.99 for F. A line's dipole needn't follow from the mean Born charges, since their principal values run from 0.35 to 1.96 for H and from −1.51 to −0.71 for F.", "The lowest vibration at Γ, at 24i cm⁻¹, is too near zero to tell whether the crystal would distort.", "A proton lies in a short hydrogen bond, which harmonic vibrations describe poorly."]}, "run_times": {"this_property": ["r²SCAN DFPT Γ-point phonons, permittivity and Born charges with their ground state (26 atoms, 24 k-points, further k-points of its own for the field's response): 53 s on 16 vCPUs (AMD EPYC)."]}}